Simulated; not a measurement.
{"formula": "Na2AuSb", "space_group": "Cmcm", "property": "relaxed structure and formation energy", "method": {"name": "r²SCAN+rVV10", "program": "dft", "known_error": "On compounds with a large volume per atom in our tests, it missed measured formation enthalpies by 0.06 eV per atom and volumes by 1.7% on average. Its competing phases and elements may have used one too. Put on one zero, their energies agreed within 0.13 meV per atom in nine of ten, but about one magnetic run in fifty ended in another state."}, "notes": ["A learned potential took the relaxation's first steps, and DFT finished it. No distortion of lower symmetry was looked for, except any that an order of spins or orbitals brings, so the crystal may be unstable against one.", "The values with spin–orbit coupling rest on a further run, with no atom moved. All the others leave it out.", "The hull is built from a list of measured and predicted phases of these elements, in the same method. Most of those were relaxed by a learned potential and then loosely by DFT, which in a few left the potential's cell as it was.", "In our tests the cohesive energies of 22 transition metals missed by 0.4 eV per atom on average, and a compound carries its elements' errors in proportion.", "The formation energy is relative to bcc Na, fcc Au and rhombohedral Sb.", "Without spin–orbit coupling, a narrow gap in r²SCAN+rVV10 of a compound of Sb, Te, Hg or Tl can be too wide as well as too narrow.", "With spin–orbit coupling a gap in r²SCAN+rVV10 is usually too narrow, so it needn't be nearer the real one than the gap without."], "caution": "Some of these results are doubtful; see the notes after them.", "values": {"formation_energy_eV_per_atom": -0.509, "energy_above_hull_meV_per_atom": 0, "cohesive_energy_eV_per_atom": 2.73, "band_gap_eV": 0.5, "gap_is_direct": false, "least_direct_gap_eV": 0.56, "density_g_per_cm3": 6.03, "volume_Å3_per_atom": 25.11, "magnetic_order": "none", "formation_energy_with_spin_orbit_eV_per_atom": -0.505, "band_gap_with_spin_orbit_eV": 0.35, "least_direct_gap_with_spin_orbit_eV": 0.44, "dimensions_of_bonding": 3, "is_polar": false, "nearest_neighbours_Å": {"Au–Sb": 2.67, "Na–Sb": 3.12}, "neighbours": {"Na": "4 Sb (1 at 3.12, 1 at 3.20 and 2 at 3.35 Å), 5 Na (1 at 3.28, 2 at 3.45 and 2 at 3.81 Å) and 4 Au (2 at 3.35 and 2 at 3.51 Å)", "Au": "2 Sb at 2.67 Å, 2 Au at 2.91 Å and 8 Na (4 at 3.35 and 4 at 3.51 Å)", "Sb": "2 Au at 2.67 Å (66° apart) and 8 Na (2 at 3.12, 2 at 3.20 and 4 at 3.35 Å)"}, "lowest_mixture_of_other_formulas": [{"formula": "Na5AuSb2", "space_group": "R-3m", "share_of_atoms": 0.571, "formation_energy_eV_per_atom": -0.523, "structure_is_from": "OQMD"}, {"formula": "NaAuSb", "space_group": "Pmmn", "share_of_atoms": 0.321, "formation_energy_eV_per_atom": -0.4, "structure_is_from": "Alexandria"}, {"formula": "NaAu2", "space_group": "Fd-3m", "share_of_atoms": 0.107, "formation_energy_eV_per_atom": -0.334, "structure_is_from": "the Materials Project"}], "energy_above_that_mixture_meV_per_atom": -45}, "measured": ["Measured at an unlisted temperature: a = 9.279 Å, b = 7.562 Å and c = 5.841 Å (Zeitschrift für Naturforschung B 35, 1055, 1980; COD 7209394). The relaxed volume is 2.0% smaller. In the measured cell, the relaxed fractional coordinates put every atom within 0.05 Å of its measured place.", "Measured: volume 25.62 Å³/atom (diffraction)."], "structure": {"cell": {"a": 9.181, "b": 7.519, "c": 5.82}, "sites": [["Na", "8g", 0.1784, 0.3365, 0.25], ["Au", "4a", 0, 0, 0], ["Sb", "4c", 0, 0.7019, 0.25]], "relaxed_in": "r²SCAN+rVV10", "before_relaxation": {"source": "a measured one from the Crystallography Open Database", "space_group": "Cmcm", "cell": {"a": 9.279, "b": 7.562, "c": 5.841}, "sites": [["Na", "8g", 0.1775, 0.3389, 0.25], ["Au", "4a", 0, 0, 0], ["Sb", "4c", 0, 0.7076, 0.25]]}}, "notes_on_the_results": {"notes": ["With a gap as narrow as this crystal's, r²SCAN+rVV10 can put the wrong valley lowest, as it does in Ge.", "Learned potentials relaxed some other structures of this formula and put them higher, and DFT didn't calculate them. The nearest is in space group F-43m, and is estimated to lie about 85 meV per atom higher.", "The relaxed crystal is itself among the listed phases, one from the Materials Project, and the Materials Project or the COD lists a sample in its space group.", "No moments survive from a start with parallel spins.", "The band gap is indirect, from the zone-boundary point k = (1, 0, 0) to Γ. The least direct gap lies at the zone-boundary point k = (1, 0, 0). Here k is in the reciprocal axes of the conventional cell.", "Spin–orbit coupling changes the gap little, and narrows the direct gaps little on average, so the bands are taken not to be inverted by it."]}, "run_times": {"relaxation_and_ground_state": ["r²SCAN+rVV10 single point, 4 runs (8 atoms): from 10 s (72 k-points) to 17 s (256 k-points) on 4 vCPUs (AMD EPYC), summing to 53 s.", "r²SCAN+rVV10 relaxation (8 atoms, 105 k-points, 6 steps): 9 s on 16 vCPUs (AMD EPYC).", "r²SCAN+rVV10 single point with band energies (8 atoms, 120 k-points, bands at 118 k-points): 10 s on 16 vCPUs (AMD EPYC).", "r²SCAN+rVV10 single point with band energies (8 atoms, 120 k-points, bands at 64 k-points): 18 s on 4 vCPUs (AMD EPYC).", "r²SCAN+rVV10+SOC single point with band energies, 2 runs (8 atoms, 72 k-points): 8 s (bands at 11 k-points) and 13 s (with a search for the band edges over many further k-points) on 16 vCPUs (AMD EPYC).", "Together these used 15 vCPU-minutes."]}}